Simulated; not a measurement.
{"formula": "Cs2TiGe3O9", "space_group": "P6_3/m", "property": "electronic permittivity and Born charges", "method": {"name": "HSE06 perturbation theory, with the ions held, on the structure from r²SCAN", "program": "dft", "known_error": "In our tests of HSE06 on 19 crystals without moments, the electronic permittivity was typically 2% from the measured one, and at worst 35% too low."}, "notes": ["The indices and the reflectance, at normal incidence, hold well below the gap and above the vibrations, and the polarisability is by Clausius and Mossotti's relation. A single permittivity is a mean over directions, and the single index and the reflectance follow from the mean electronic permittivity. The principal indices are listed lowest first, and the birefringence is their spread.", "Tensors have x along a and y in the plane of a and b, and a Born tensor is that of the atom at its site's listed position, with a row for each direction of the field. An element's sites are numbered in the structure's order.", "The structure's stability wasn't tested in HSE06.", "The remaining notes are on the crystal's structure and ground state.", "In a wide-gap oxide of Ti, V, Nb, Ta, Mo or W, the gap in r²SCAN is typically 0 to 15% below the measured edge of absorption, by our tests."], "structure": {"cell": {"a": 7.219, "c": 10.425}, "sites": [["Cs", "4f", "1/3", "2/3", 0.0573], ["Ti", "2b", 0, 0, 0], ["Ge", "6h", 0.3694, 0.1398, 0.25], ["O", "6h", 0.4948, 0.4226, 0.25], ["O", "12i", 0.0339, 0.7962, 0.6077]], "relaxed_in": "r²SCAN", "starting_structure": "a measured one from the Crystallography Open Database"}, "values": {"electronic_permittivity": 3.29, "refractive_index": 1.81, "principal_refractive_indices": [1.788, 1.788, 1.866], "birefringence": 0.079, "reflectance_below_the_gap": 0.084, "electronic_polarisability_Å3_per_formula_unit": 24.3, "electronic_permittivity_tensor": [[3.2, 0, 0], [0, 3.2, 0], [0, 0, 3.48]], "born_charges_e": [{"site": "Cs", "mean": 1.38, "tensor": [[1.5, 0.01, 0], [-0.01, 1.5, 0], [0, 0, 1.13]]}, {"site": "Ti", "mean": 5.93, "tensor": [[5.49, -0.69, 0], [0.69, 5.49, 0], [0, 0, 6.79]]}, {"site": "Ge", "mean": 3.67, "tensor": [[3.73, 0.77, 0], [0.31, 3.38, 0], [0, 0, 3.9]]}, {"site": "O1", "mean": -2.02, "tensor": [[-1.71, -0.69, 0], [-0.51, -2.98, 0], [0, 0, -1.39]]}, {"site": "O2", "mean": -2.27, "tensor": [[-2.08, 0.76, -0.98], [0.68, -1.97, 0.78], [-1.0, 0.88, -2.77]]}]}, "ground_state": {"method": "r²SCAN", "program": "dft", "energy_above_hull_meV_per_atom": 0, "magnetic_order": "none"}, "run_times": {"this_property": ["HSE06 single point (30 atoms, 2×2×2 k-mesh): 14 s on 16 vCPUs (AMD EPYC).", "HSE06 DFPT permittivity and Born charges with their ground state (30 atoms, 2×2×2 k-mesh, further k-points of its own for the field's response): 75 s on 16 vCPUs (AMD EPYC).", "Together these used 24 vCPU-minutes."]}}